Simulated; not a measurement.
{"formula": "Np2Cl8F", "space_group": "P-1", "property": "band gap", "method": {"name": "HSE06, without phonons or spin–orbit coupling", "program": "dft", "known_error": "We have no test on such magnets, and in our tests on four magnetic dioxides of actinides HSE06 missed the measured gap by 0.3 eV on average."}, "notes": ["The least direct gap is taken within one spin.", "HSE06 with spin–orbit coupling isn't set up here for magnets.", "Spin–orbit coupling, which is left out, splits a partly filled f shell, and may change this gap markedly.", "Coordinates of k are in the reciprocal axes of the conventional cell.", "The remaining notes are on the crystal's structure and ground state.", "A partly filled 5f shell has several states in r²SCAN, and a calculation can end in one that is up to 0.1 eV per atom above the lowest, with another gap and another ranking of the magnetic orders. An order of the 5f electrons can distort a crystal far more here than it really does: in our tests it strained a cubic one by 3.5%.", "The ground state's moments on neptunium are the spins alone, without the orbital moments that spin–orbit coupling brings. The real moments on neptunium, and their order, may be quite different, or they may vanish.", "r²SCAN puts the filled 5f levels of neptunium too high and the empty ones too low, so the real gap may be much wider than r²SCAN's, as it was by 1.5 to 2 eV in our tests of three dioxides.", "r²SCAN+rVV10 can choose the wrong magnetic order, or give one to a crystal that really has none."], "caution": "The crystal's structure or ground state is in some doubt; see the notes after the results.", "structure": {"cell": {"a": 6.961, "b": 7.008, "c": 7.331, "alpha": 70.67, "beta": 87.89, "gamma": 68.7}, "sites": [["Np", "2i", 0.0102, 0.1829, 0.2009], ["Cl", "2i", 0.0821, 0.1576, 0.5707], ["Cl", "2i", 0.1111, 0.524, 0.1733], ["Cl", "2i", 0.3568, 0.6149, 0.7702], ["Cl", "2i", 0.3849, 0.9672, 0.223], ["F", "1a", 0, 0, 0]], "relaxed_in": "r²SCAN+rVV10", "starting_structure": "a calculated one from the Alexandria database"}, "values": {"band_gap_eV": 0.22, "gap_type": "indirect", "valence_top_at": "zone-boundary point k = (0.5, 0.5, 0.5)", "conduction_bottom_at": "zone-boundary point k = (0, 0.5, 0)", "least_direct_gap_eV": 0.31, "least_direct_gap_at": "zone-boundary point k = (0.5, 0.5, 0.5)", "band_gap_with_spin_orbit_eV": null}, "ground_state": {"method": "r²SCAN+rVV10", "program": "dft", "energy_above_hull_meV_per_atom": 61, "band_gap_eV": 0.05, "band_gap_with_spin_orbit_eV": 0.0, "magnetic_order": "ferromagnetic", "kind_of_order_is_decided_in_this_method": false}, "notes_on_the_results": {"notes": ["Both edges belong to the majority spin.", "The remaining notes are on the crystal's structure and ground state.", "The crystal's relaxation began in space group C2/m with 11 atoms in the primitive cell, and didn't keep that symmetry.", "The magnetic order is undecided, since the lowest states are too close to rank with confidence."]}, "run_times": {"this_property": ["HSE06 single point with band energies, 3 runs (11 atoms, 3×3×3 k-mesh, spin-polarised): from 11 min (bands at 7 k-points) to 15 min (bands at 11 k-points) on 16 vCPUs, summing to 38 min.", "PBEsol+U single point, 2 runs (11 atoms, 8 k-points, spin-polarised): 9 to 69 s each on 4 vCPUs (Intel Xeon).", "PBEsol+U search for the lowest filling of the orbitals (11 atoms, 8 k-points, spin-polarised, light settings): 1.7 min on 4 vCPUs (Intel Xeon).", "Together these used 10 vCPU-hours."]}}